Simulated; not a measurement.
{"formula": "CaCuCo2F8", "space_group": "Cmmm", "property": "a calculation that gave no result", "of": {"calculation": "the dielectric response"}, "method": {"name": "the dielectric response, for the crystal as relaxed in r²SCAN+U (U = 2.3 eV on Co)", "program": "dft"}, "notes": ["Perturbation theory here doesn't take r²SCAN+U with spin. So this calculation moves atoms for the vibrations and the Born charges, and takes the electronic permittivity from HSE06, or failing that from PBEsol. It also repeats the whole in PBEsol, for comparison.", "The remaining notes are on the crystal's structure and ground state.", "r²SCAN+U can choose the wrong magnetic order, or give one to a crystal that really has none."], "caution": "The crystal's structure or ground state is in some doubt; see the notes after the results.", "structure": {"cell": {"a": 6.746, "b": 7.016, "c": 6.429}, "sites": [["Ca", "2a", 0, 0, 0], ["Cu", "2d", 0, 0, 0.5], ["Co", "4l", 0, 0.5, 0.2607], ["F", "4i", 0, 0.3211, 0], ["F", "4j", 0, 0.3132, 0.5], ["F", "8o", 0.1975, 0, 0.2778]], "relaxed_in": "r²SCAN+U (U = 2.3 eV on Co)", "starting_structure": "a calculated one from the Alexandria database"}, "ground_state": {"method": "r²SCAN+U", "program": "dft", "energy_above_hull_meV_per_atom": 60, "magnetic_order": "antiferromagnetic"}, "notes_on_the_results": {"notes": ["With an atom moved, the magnetic atoms' orbitals changed their filling, so the response couldn't be followed.", "The remaining notes are on the crystal's structure and ground state.", "The crystal has moments on Cu, which has no U, and in our tests on such compounds the gap in r²SCAN+U was typically a third of HSE06's."]}, "run_times": {"this_calculation": ["r²SCAN+U single point with Berry-phase polarisation, 9 runs (24 atoms, 6×6×6 k-mesh, spin-polarised): 13 s to 10 min each on 16 vCPUs, summing to 29 min."]}}